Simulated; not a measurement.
{"formula": "C16H6O8Pb2", "space_group": "C2/m", "property": "band gap", "method": {"name": "HSE06, without phonons or spin–orbit coupling, but for the values that name the coupling", "program": "dft", "known_error": "In our tests on 150 semiconductors to which it gave 1 to 4 eV, HSE06 missed the measured gap by 0.3 eV on average, and was up to about 1 eV too narrow in ionic ones."}, "notes": ["The change that spin–orbit coupling makes to the gap is from HSE06 made self-consistent with it.", "Coordinates of k are in the reciprocal axes of the conventional cell."], "structure": {"cell": {"a": 9.13, "b": 18.686, "c": 4.608, "beta": 117.89}, "sites": [["Pb", "4g", 0, 0.2254, 0], ["H", "4i", 0.113, 0, 0.396], ["H", "8j", 0.0911, 0.3847, 0.7246], ["C", "4i", 0.1986, 0, 0.6556], ["C", "4i", 0.4344, 0, 0.3263], ["C", "8j", 0.1305, 0.4361, 0.8449], ["C", "8j", 0.1889, 0.1323, 0.6407], ["C", "8j", 0.2466, 0.4358, 0.1757], ["O", "8j", 0.1202, 0.1274, 0.3308], ["O", "8j", 0.2047, 0.1908, 0.7917]], "relaxed_in": "r²SCAN+rVV10", "starting_structure": "a measured one from the Crystallography Open Database"}, "values": {"band_gap_eV": 3.25, "gap_type": "direct", "valence_top_at": "zone-boundary point k = (0.5, 0.5, −0.5)", "conduction_bottom_at": "zone-boundary point k = (0.5, 0.5, −0.5)", "least_direct_gap_eV": 3.25, "band_gap_with_spin_orbit_eV": 3.23, "least_direct_gap_with_spin_orbit_eV": 3.23}, "ground_state": {"method": "r²SCAN+rVV10", "program": "dft", "energy_above_hull_meV_per_atom": 172, "band_gap_eV": 2.63, "band_gap_with_spin_orbit_eV": 2.62, "magnetic_order": "none"}, "run_times": {"this_property": ["HSE06 single point with band energies, 2 runs (32 atoms): 19 s (12 k-points, bands at 2 k-points) and 39 s (36 k-points, bands at 4 k-points) on 16 vCPUs (AMD EPYC).", "HSE06+SOC single point with band energies (32 atoms, 12 k-points, bands at 2 k-points): 2.5 min on 16 vCPUs (AMD EPYC).", "Together these used 55 vCPU-minutes."]}}